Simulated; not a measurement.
{"formula": "K3Cr11S18", "space_group": "C2/m", "property": "effective masses", "method": {"name": "r²SCAN without spin–orbit coupling or phonons, as the bare bands' conductivity masses, averaged over each edge's carriers at 300 K", "program": "The DFT code and BoltzTraP2 26.3.1"}, "notes": ["A carrier's mass is the harmonic mean over directions.", "The distance to the next band is the least at one k-point, among the states within 0.1 eV of the edge.", "The moments are held in their order, which a real crystal may have lost at 300 K. Another order, even of nearly the same energy, can halve or double a heavy mass.", "Values are capped at 50 mₑ. A heavier mass is only rough, and the interpolation's noise can make it far too light.", "The remaining notes are on the crystal's structure and ground state.", "r²SCAN can choose the wrong magnetic order, or give one to a crystal that really has none."], "caution": "Some of these results are doubtful; see the notes after them.", "structure": {"cell": {"a": 21.28, "b": 3.508, "c": 16.439, "beta": 99.82}, "sites": [["K", "2a", 0, 0, 0], ["K", "4i", 0.3046, 0, 0.4074], ["Cr", "2d", 0, 0.5, 0.5], ["Cr", "4i", 0.0308, 0, 0.7527], ["Cr", "4i", 0.0899, 0, 0.3663], ["Cr", "4i", 0.2079, 0, 0.0713], ["Cr", "4i", 0.3328, 0, 0.1792], ["Cr", "4i", 0.3488, 0, 0.7761], ["S", "4i", 0.076, 0, 0.2178], ["S", "4i", 0.0787, 0, 0.5075], ["S", "4i", 0.1357, 0, 0.7266], ["S", "4i", 0.2064, 0, 0.9241], ["S", "4i", 0.2267, 0, 0.2183], ["S", "4i", 0.3327, 0, 0.6239], ["S", "4i", 0.3657, 0, 0.9259], ["S", "4i", 0.4379, 0, 0.1512], ["S", "4i", 0.4955, 0, 0.6469]], "relaxed_in": "r²SCAN", "starting_structure": "a calculated one from the Materials Project"}, "values": {"electron_mass_mₑ": 4.2, "electron_masses_by_direction_mₑ": {"along b": 3.1, "at 12° from c": 4.2, "at 12° from the normal to the bc plane": 6.4}, "electron_density_of_states_mass_mₑ": 3.5, "effective_density_of_conduction_states_at_300_K_per_cm3": 1.7e+20, "distance_to_the_next_conduction_band_of_its_spin_eV": 0.0, "hole_mass_mₑ": 9.2, "hole_masses_by_direction_mₑ": {"along b": 3.5, "along c": 29, "normal to the bc plane": "over 50"}, "hole_density_of_states_mass_mₑ": 6.4, "effective_density_of_valence_states_at_300_K_per_cm3": 4e+20, "distance_to_the_next_valence_band_of_its_spin_eV": 0.0}, "ground_state": {"method": "r²SCAN", "program": "dft", "energy_above_hull_meV_per_atom": 0, "magnetic_order": "antiferromagnetic"}, "notes_on_the_results": {"notes": ["Holes: 3.48 mₑ along b, 29.2 along c and 260 normal to the bc plane, with a harmonic mean of 9.23. Their density-of-states mass, with all bands and valleys, is 6.38 mₑ. At the edge's own wavevector, the next band of its spin lies 0.05 eV lower. Among the states within 0.1 eV of the edge, that vertical distance falls to zero.", "The magnetic cell is twice as large as the crystal's primitive cell. That folds the bands, so the next band can be the same one, brought from another wavevector.", "A check of the slopes at some points suggests that the interpolation makes the holes about 10% too heavy.", "The remaining notes are on the crystal's structure and ground state.", "Without a U, the gap in r²SCAN of a compound with moments on an open d shell can be several times too narrow."], "on_the_method": {"known_error": "We have no test on magnets or on bands as narrow as its electrons' and holes', whose masses depend strongly on the functional, and whose real carriers often hop as small polarons."}}, "run_times": {"this_property": ["r²SCAN single point with band energies, 11 runs (64 atoms, 48 k-points, spin-polarised): from 43 s (bands at 2 k-points) to 4.7 min (bands at 108 k-points) on 16 vCPUs, summing to 38 min.", "BoltzTraP2, band interpolation and Boltzmann transport (64 atoms, 52 bands, 302 irreducible k-points): 6 s on 4 vCPUs (AMD EPYC).", "Together these used 10 vCPU-hours."]}}